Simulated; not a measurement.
{"formula": "Ba2ScTaS6", "space_group": "P2_1/c", "property": "large polarons", "method": {"name": "r²SCAN, by Fröhlich's model and Feynman's solution of it, from the band masses, the Born charges and the vibrations at Γ", "program": "dft", "known_error": "In our tests on six simple semiconductors and halides, the electrons' coupling lay within 20% of the value that follows from measurements in five (listed by Devreese, arXiv:cond-mat/0004497) and was half of it in CuCl (whose measured phonon we took from memory), and holes, edges of d or f bands and compounds of Pb, Bi or Po weren't tested."}, "notes": ["Spin–orbit coupling is left out. Where an edge is made of the levels of Ta, other than s levels, it can change that carrier's mass severalfold, and the other values change with the mass.", "Masses are in electron masses, at the polar phonons' energy from each band edge, and α is the Fröhlich coupling. The model leaves out short-range forces, which can trap a carrier whatever its α.", "Here k is in the reciprocal vectors of the cell that is given."], "caution": "Some of these results are doubtful; see the notes after them.", "structure": {"cell": {"a": 6.964, "b": 6.979, "c": 12.07, "beta": 125.14}, "sites": [["Ba", "4e", 0.2567, 0.0372, 0.7497], ["Sc", "2a", 0, 0, 0], ["Ta", "2d", 0.5, 0, 0.5], ["S", "4e", 0.2014, 0.0016, 0.2559], ["S", "4e", 0.2531, 0.712, 0.0289], ["S", "4e", 0.3163, 0.2224, 0.0278]], "relaxed_in": "r²SCAN", "starting_structure": "a calculated one from the Open Quantum Materials Database"}, "values": {"electron_frohlich_coupling": null, "electron_polaron_binding_meV": null, "electron_polaron_mass_m_e": null, "hole_frohlich_coupling": null, "hole_polaron_binding_meV": null, "hole_polaron_mass_m_e": null, "mean_longitudinal_polar_phonon_meV": 36}, "ground_state": {"method": "r²SCAN", "program": "dft", "energy_above_hull_meV_per_atom": 19, "magnetic_order": "none"}, "notes_on_the_results": {"notes": ["ε∞ is 9.10 and ε₀ is 94.4, and 1/ε∞ − 1/ε₀, as a mean over directions, is 0.0992. The longitudinal polar modes that screen most lie between 26 and 48 meV.", "Electrons, at Γ: the conductivity mass is 0.36, and α uses ⟨√m⟩² = 0.39, over 2 bands. Summed over the polar modes, α is 1.22, and with a mean phonon of 36 meV the length √(ħ/2mω) is 16.5 Å. The polaron is bound by 45.0 meV, and its mass is 0.45. None of these numbers for the electrons counts as a value, since in r²SCAN another valley at a point near k = (0.39, 0.39, −0.39), or a flat stretch of the band, lies within 0.05 eV of their edge, and the model leaves that out.", "Holes, at the zone-boundary point k = (0.5, 0.5, −0.5): the conductivity mass is 1.9, and α uses ⟨√m⟩² = 2.1, over 2 bands. Summed over the polar modes, α is 2.87, and with a mean phonon of 36 meV the length √(ħ/2mω) is 7.0 Å. The polaron is bound by 108 meV, and its mass is 3.7. The bands' mixing, which is left out, would make the polaron heavier. By direction and band, the masses run from about 1.1 to 8.9 or more, so one mass stands for them only roughly. None of these numbers for the holes counts as a value, since in r²SCAN another valley at Γ, or a flat stretch of the band, lies within 0.05 eV of their edge, and the model leaves that out.", "With so narrow a calculated gap, ε∞ and a light band's mass can be far off, and the polarons' values with them.", "The remaining notes are on the crystal's structure and ground state.", "At its size, the gap in r²SCAN is typically 20 to 40% too narrow, by our tests, and can be under half the real one."]}, "run_times": {"this_property": ["r²SCAN DFPT Γ-point phonons, permittivity and Born charges with their ground state (20 atoms, 60 k-points, 120-point k-mesh for the density and further k-points of its own for the field's response): 5.4 min on 16 vCPUs (Intel Xeon).", "r²SCAN DFPT Γ-point phonons with their ground state (20 atoms, 200 k-points): 4.3 min on 16 vCPUs (Intel Xeon).", "r²SCAN single point with band energies, 4 runs (20 atoms, 24 k-points): from 14 s (bands at 18 k-points) to 82 s (bands at 105 k-points) on 16 vCPUs (Intel Xeon), summing to 2.3 min.", "r²SCAN single point with band energies, 2 runs (20 atoms, 24 k-points, bands at 5 k-points): 20 to 21 s each on 4 vCPUs (Intel Xeon).", "Together these used 3.2 vCPU-hours."]}}